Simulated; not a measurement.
{"formula": "La6Bi2Sb3Se", "space_group": "C2/m", "property": "electric field gradients and quadrupole couplings", "method": {"name": "r²SCAN+rVV10", "program": "dft", "known_error": "In our tests on 74 crystals, 83 quadrupole couplings of various elements lay typically 10% from the measured ones, and within 25% four times in five, though small ones can be far off."}, "notes": ["The gradients are for atoms at rest. Vzz is the tensor's principal value of largest size. A coupling is the size of eQVzz/h, for the isotope's tabulated quadrupole moment Q (Stone, IAEA, INDC(NDS)-0833, 2021, and for Bi arXiv:2503.19488). A site's number counts its element's sites in the structure's order. The gradients are calculated with harder PAW data than usual, which can change the gradients at elements other than Bi by about a tenth.", "Spin–orbit coupling is left out, which can move the gradients at and beside Bi and Sb. In our tests it moved some heavy elements' by next to nothing, and Bi's in Bi₂Se₃ by over half."], "caution": "Some of these results are doubtful; see the notes after them.", "structure": {"cell": {"a": 19.998, "b": 4.59, "c": 9.192, "beta": 103.29}, "sites": [["La", "4i", 0.164, 0, 0.5786], ["La", "4i", 0.1656, 0, 0.086], ["La", "4i", 0.4981, 0, 0.7454], ["Bi", "4i", 0.3348, 0, 0.1688], ["Sb", "2a", 0, 0, 0], ["Sb", "4i", 0.3327, 0, 0.6651], ["Se", "2c", 0, 0, 0.5]], "relaxed_in": "r²SCAN+rVV10", "starting_structure": "a calculated one from the Alexandria database"}, "values": {"sites": {"La1": {"Vzz_1e21_V_per_m2": 4.89, "asymmetry": 0.03, "isotope": "139La", "quadrupole_coupling_size_MHz": 24.4, "highest_NQR_line_MHz": 5.22}, "La2": {"Vzz_1e21_V_per_m2": 0.15, "asymmetry": 0.69, "isotope": "139La", "quadrupole_coupling_size_MHz": 0.761, "highest_NQR_line_MHz": 0.155}, "La3": {"Vzz_1e21_V_per_m2": -5.71, "asymmetry": 0.13, "isotope": "139La", "quadrupole_coupling_size_MHz": 28.4, "highest_NQR_line_MHz": 6.08}, "Bi": {"Vzz_1e21_V_per_m2": 2.02, "asymmetry": 0.17, "Vzz_axis": "at 32° to its shortest bond (to La)", "isotope": "209Bi", "quadrupole_coupling_size_MHz": 20.7, "highest_NQR_line_MHz": 3.43}, "Sb1": {"Vzz_1e21_V_per_m2": -1.76, "asymmetry": 0.97, "isotope": "121Sb", "quadrupole_coupling_size_MHz": 23.1, "highest_NQR_line_MHz": 6.13}, "Sb2": {"Vzz_1e21_V_per_m2": 1.17, "asymmetry": 0.48, "isotope": "121Sb", "quadrupole_coupling_size_MHz": 15.3, "highest_NQR_line_MHz": 4.42}, "Se": {"Vzz_1e21_V_per_m2": 1.8, "asymmetry": 0.88}}}, "ground_state": {"method": "r²SCAN+rVV10", "program": "dft", "energy_above_hull_meV_per_atom": 8, "magnetic_order": "none"}, "notes_on_the_results": {"notes": ["At Bi, a coarser mesh of k-points changes the gradient by 7%.", "By Löwdin's projections, Bi's p orbital along the axis of Vzz holds 1.29 electrons, and the two across it 1.28 each on average. These counts move charge from anions to cations, so they compare only between sites with like neighbours, and to about 0.03 electron. In our tests an imbalance of under 0.2 electron followed the gradient poorly.", "At La1, La2, La3, Sb1, Sb2 and Se, a coarser mesh of k-points may change the gradient by up to a quarter, or by 0.04 × 10²¹ V/m² where it is small.", "Where the asymmetry is near 1, Vzz's sign and axis say little."]}, "run_times": {"this_property": ["r²SCAN+rVV10 single point with electric field gradients, 2 runs (12 atoms, 800 eV cutoff): 62 s (240 k-points) and 1.8 min (525 k-points) on 16 vCPUs (AMD EPYC).", "r²SCAN+rVV10 single point (12 atoms, 240 k-points): 35 s on 16 vCPUs (AMD EPYC).", "Together these used 55 vCPU-minutes."]}}